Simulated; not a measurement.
{"material": "A free film of cubic (Fm-3m) HfO2 with (110) faces, 3 layers of cations thick, at its crystal's own lattice, bare", "series": ["A free film of cubic (Fm-3m) HfO2 with (110) faces, at its crystal's own lattice, bare. What changes is the thickness.", "A free film of HfO2 with faces that come from the fluorite cube's {110}, 3 layers of cations thick, at its crystal's own lattice, bare. What changes is the phase and its face.", "A free film of a compound in the phase cubic (Fm-3m) with (110) faces, 3 layers of cations thick, at its crystal's own lattice, bare. What changes is the compound."], "method": "Plane-wave PAW DFT in VASP 6.6.1, with static nuclei and a 600 eV cutoff, on a neutral periodic film of Hf6O12 with 14 Å of vacuum and a dipole correction. It was cut from the crystal's r²SCAN+rVV10 structure (indexed on a cell of 5.040, 5.040 and 5.040 Å at 90.0°, 90.0° and 90.0°), with a face of 5.040 × 7.127 Å at 90.0°. Energies are on a 2×1 k-mesh that is shifted off Γ. Levels are on a 2×2 one with Γ, which can miss a band's edge, and so are HSE06's energies, as differences from r²SCAN+rVV10's. One-shot HSE06 is HSE06's energy and levels on r²SCAN+rVV10's orbitals, without self-consistency. There is no vibrational energy, substrate or electrode. The learned potential PET-MAD, with an electrostatic term of ours, relaxed 219 arrangements of a face on 1 cut between the layers of cations, with the inside held, and then 16 whole films. With its steps, r²SCAN+rVV10 relaxed 3 structures, and this is the lowest that keeps the phase. The others ended -2.08 and -2.08 eV from it. No larger cell was searched, and no other phase unless the film fell into it. It was held to the symmetry that it was cut with. The other functionals' values are single points on that structure and on its crystal's. By our own marks, a film keeps its phase if at most a twentieth of its middle layers' bonds break, as few are new, and as vectors they lie within 0.11 Å of the crystal's on average. A bond that moves by over 1.2 Å counts as broken.", "known_errors": ["r²SCAN+rVV10's bare surface energies, as means over Wulff shapes, against 17 measured on oxides, nearly all by calorimetry on powders: 28% off on average (our mark is 25%), and 7 are too large in size; the changes between them are 79% off (mark 50%), and 37 of 49 go the right way. This missed our marks. The measurements disagree too: monoclinic ZrO2 has 3.45 J/m² by its heat of solution (Radha et al., 2009), and 1.93 by that of adsorbing water (Drazin and Castro, 2015).", "r²SCAN+rVV10's shifts of the outer atoms, against 18 from diffraction on TiO2, Al2O3, MgO and ZnO: 64% off on average (our mark is 40%), and 12 are too large in size; 16 of 18 have the right sign. This missed our marks.", "The crystals' ionisation energies in HSE06, one-shot or self-consistent, against 9 from photoemission on oxides and GaN: 7% off on average (our mark is 10%), and 3 are too large in size; the changes between them are 71% off (mark 50%), and 24 of 27 go the right way. This missed our marks.", "A search with twice the effort, from another seed, found a lower form, by over 0.02 J/m², in 0 of 40 bare films that keep their phase. The largest gain was 0.00 J/m², or 0% of their mean surface energy.", "The records give the forms so found, but a film with no such start may have missed as much.", "In PBEsol, Quantum ESPRESSO's energies for each area differ from VASP's by 1.1% on average, in 82 of our bare films.", "On average over the 348 of our bare HfO2 films that had both, one-shot HSE06 differs from self-consistent HSE06 by 0.3% in the energy for each area, +0.05 eV (+0.6%) in the ionisation energy and +0.13 eV (+2.5%) in the gap.", "Another code, our DFT code, with its own PAW files, puts the polar, antipolar and tetragonal crystals' r²SCAN+rVV10 energies over the monoclinic's within 2.1 meV per cation of VASP's, and within 3.5%."], "thickness_at_the_crystal's_density_nm": 0.53, "r²SCAN+rVV10_phase": "Of the 16 bonds that its middle has as cut, it has broken 0, and it has made 0 new. As vectors they lie 0.08 Å from the crystal's. The coordination there is 8.0. So it keeps its phase, but only while its symmetry is held. Without its symmetry, the lowest film that was found lies 2.08 eV a cell (347 meV per cation) lower in r²SCAN+rVV10, at the same lattice. Of the 16 bonds that that one's middle has as cut, it has broken 0, and it has made 0 new. As vectors they lie 0.58 Å from the crystal's. The coordination there is 5.9. So it has left its phase, as it was cut.", "energies": {"about": "The film's energy over that of its crystal, for the area of its two faces, so it's their mean.", "surface_energy_J_per_m2": {"r²SCAN+rVV10": 2.203, "r²SCAN": 1.962, "PBEsol": 1.849, "LDA": 2.079, "one-shot HSE06": 1.842, "HSE06": 1.837, "spread_as_percent_of_the_main_value": 17}, "the_compound's_usual_phase": "monoclinic (P2₁/c)", "the_film's_energy_over_that_phase's_crystal_meV_per_cation": {"r²SCAN+rVV10": 1849.5, "r²SCAN": 1699.5, "PBEsol": 1585.1, "LDA": 1719.7, "one-shot HSE06": 1614.7, "HSE06": 1610.3}, "its_own_crystal's_part_of_that_meV_per_cation": {"r²SCAN+rVV10": 203.1, "r²SCAN": 233.2, "PBEsol": 203.4, "LDA": 166.0, "one-shot HSE06": 238.1, "HSE06": 237.2}}, "r²SCAN+rVV10_stress": {"about": "The film's stress beyond its crystal's, as the mean of its two faces. It's positive where a face would shrink, and x is along the cell's first axis.", "surface_stress_N_per_m": {"xx": -1.41, "yy": 7.18, "xy": -0.01}}, "levels_eV": {"the_top's_vacuum_over_the_bottom's": {"r²SCAN+rVV10": 0.0, "r²SCAN": 0.0, "PBEsol": 0.0, "LDA": 0.0, "HSE06": 0.0}, "about_the_edges": "Against the vacuum beside each face. The film's own edges are its last filled and first empty levels, wherever in the film they lie. The crystal's edges are those of the bulk, placed by the mean potential at the middle layers' cations, so they leave out surface states and confinement.", "the_film's_own_edges": {"r²SCAN+rVV10": {"top": {"ionisation_energy": 4.38, "electron_affinity": 1.73}, "bottom": {"ionisation_energy": 4.38, "electron_affinity": 1.73}, "gap": 2.65}, "one-shot HSE06": {"top": {"ionisation_energy": 5.15, "electron_affinity": 1.47}, "bottom": {"ionisation_energy": 5.15, "electron_affinity": 1.47}, "gap": 3.68}, "HSE06": {"top": {"ionisation_energy": 5.04, "electron_affinity": 1.52}, "bottom": {"ionisation_energy": 5.04, "electron_affinity": 1.52}, "gap": 3.52}}, "the_crystal's_edges": {"r²SCAN+rVV10": {"top": {"ionisation_energy": 5.6, "electron_affinity": 1.32}, "bottom": {"ionisation_energy": 5.6, "electron_affinity": 1.32}, "gap": 4.28}, "one-shot HSE06": {"top": {"ionisation_energy": 6.3, "electron_affinity": 0.86}, "bottom": {"ionisation_energy": 6.3, "electron_affinity": 0.86}, "gap": 5.44}, "HSE06": {"top": {"ionisation_energy": 6.23, "electron_affinity": 0.89}, "bottom": {"ionisation_energy": 6.23, "electron_affinity": 0.89}, "gap": 5.34}}}, "r²SCAN+rVV10_structure": {"about": "Coordinations are Hoppe's effective ones, with their weighted bond lengths. An anion's charge is Bader's, with its hydrogens'. A face's anions are those down to 1.2 Å under its outer layer of cations.", "space_group_within_0.05_A": "Pmmm", "its_cut_leaves_two_like_faces": true, "the_crystal": {"coordination": 8.0, "bond_A": 2.182, "bader_charge_e": 2.7, "anions": ["8 O on 4 cations at 2.18 Å, -1.35 e"]}, "layers_of_cations_from_the_top": {"coordination": [5.9, 8.0, 5.9], "bond_A": [2.119, 2.193, 2.119], "bader_charge_e": [2.62, 2.69, 2.62]}, "spacings_between_them_A": [1.618, 1.618], "their_changes_from_the_crystal's_percent": [-9.2, -9.2], "each_face's_anions_and_any_foreign_ones_inside": {"top": ["4 O on 3 cations at 2.18 Å, -1.33 e"], "bottom": ["4 O on 3 cations at 2.18 Å, -1.33 e"]}, "cell_A": [[5.04, 0.0, 0.0], [0.0, 7.127, 0.0], [0.0, 0.0, 17.6]], "fractional_positions": {"O": "0.7589 0.2500 0.6012; 0.7589 0.7500 0.6012; 0.2411 0.7500 0.6012; 0.2411 0.2500 0.6012; 0.2512 0.0000 0.5000; 0.2512 0.5000 0.5000; 0.7488 0.0000 0.5000; 0.7488 0.5000 0.5000; 0.2411 0.7500 0.3988; 0.2411 0.2500 0.3988; 0.7589 0.2500 0.3988; 0.7589 0.7500 0.3988", "Hf": "0.0000 0.5000 0.5919; 0.0000 0.0000 0.5919; 0.5000 0.7500 0.5000; 0.5000 0.2500 0.5000; 0.0000 0.0000 0.4081; 0.0000 0.5000 0.4081"}}, "run_times": ["a crystal's r²SCAN+rVV10 relaxation in VASP, with steps from PET-MAD, 6 runs (12 atoms): 264 to 519 s each on 8 vCPUs (AMD EPYC).", "a search of the faces with the learned potential PET-MAD, 2 runs (18 atoms): 117 to 161 s each on 16 vCPUs (AMD EPYC).", "a film's r²SCAN+rVV10 relaxation in VASP, with steps from PET-MAD, 3 runs (18 atoms): 262 to 2,096 s each on 8 vCPUs (AMD EPYC).", "a film's single points in VASP, in r²SCAN+rVV10, r²SCAN, PBEsol and the LDA, with Bader's charges by critic2 (18 atoms): 398 s on 8 vCPUs (AMD EPYC).", "a film's one-shot HSE06 single point in VASP, after one in r²SCAN+rVV10 (18 atoms): 125 s on 16 vCPUs (Intel Xeon).", "a film's HSE06 single point in VASP, after one in r²SCAN+rVV10 (18 atoms): 646 s on 16 vCPUs (AMD EPYC).", "a crystal's single points in VASP, in r²SCAN+rVV10, r²SCAN, PBEsol and the LDA, with Bader's charges by critic2, 2 runs (12 atoms): 151 to 262 s each on 8 vCPUs (AMD EPYC).", "a crystal's one-shot HSE06 single point in VASP, after one in r²SCAN+rVV10, 3 runs (12 atoms): 135 to 154 s each on 8 vCPUs (AMD EPYC).", "a crystal's HSE06 single point in VASP, after one in r²SCAN+rVV10, 3 runs (12 atoms): 523 to 628 s each on 32 vCPUs (AMD EPYC, Intel Xeon).", "a crystal's r²SCAN+rVV10 relaxation in VASP, with steps from PET-MAD, 3 runs (12 to 24 atoms): 415 to 482 s each on 16 vCPUs (AMD EPYC).", "a crystal's single points in VASP, in r²SCAN+rVV10, r²SCAN, PBEsol and the LDA, with Bader's charges by critic2 (12 atoms): 176 s on 16 vCPUs (AMD EPYC)."]}